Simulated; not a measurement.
{"formula": "Mg2PdO4", "space_group": "Imma", "property": "band gap under pressure", "method": {"name": "r²SCAN, from cells of slightly less and more volume with the shape and atoms relaxed, at 0 K", "program": "dft", "known_error": "In our tests of r²SCAN on nine mostly stiff crystals without moments, the gap's dE/d ln V was on average 1.0 eV from the measured one and its dE/dP 7 meV per GPa, though a soft crystal's error per GPa can be many times that."}, "caution": "Some of these results are doubtful; see the notes after them.", "values": {"gap_slope_with_pressure_meV_per_GPa": 2.0, "gap_slope_with_log_volume_eV": -0.3, "least_direct_gap_slope_with_log_volume_eV": -1.05, "hydrostatic_bulk_modulus_GPa": 152}, "structure": {"cell": {"a": 5.928, "b": 6.043, "c": 8.519}, "sites": [["Mg", "4c", 0.25, 0.25, 0.25], ["Mg", "4e", 0, 0.25, 0.6425], ["Pd", "4a", 0, 0, 0], ["O", "8h", 0, 0.0194, 0.2355], ["O", "8i", 0.2265, 0.25, 0.0029]], "relaxed_in": "r²SCAN", "starting_structure": "a calculated one, made by putting other elements into a structure from the Materials Project or the Crystallography Open Database and relaxing it with the learned potential PET-OMat"}, "ground_state": {"method": "r²SCAN", "program": "dft", "energy_above_hull_meV_per_atom": 17, "band_gap_eV": 1.06, "magnetic_order": "none"}, "notes_on_the_results": {"notes": ["With 2% less and more volume (steps of 0.02 in ln V), and the shape and atoms relaxed, the pressure changes by +3.19 and −2.91 GPa, which is a bulk modulus of 152 GPa. Each 1% of volume changes a by 0.37%, b by 0.25% and c by 0.38%.", "The r²SCAN gap changes by +7 meV when squeezed and by −5 meV when stretched, so dE/d ln V is −0.30 eV and dE/dP is 2.0 meV per GPa.", "The least direct gap changes by +22 meV when squeezed and by −20 meV when stretched, so its dE/d ln V is −1.05 eV and its dE/dP is 6.9 meV per GPa.", "A slope of under 1 eV in the volume is within the method's error, so even its sign is unsure.", "The remaining notes are on the crystal's structure and ground state.", "The crystal lies 17 meV per atom above another structure of this formula, one built by analogy with a form of Ni₂PdO₄, in space group Cmmm.", "In our tests on compounds of Rh, Ir, Pd, Pt or Au with oxygen or a halogen, so narrow a gap in r²SCAN was typically 45 to 65% narrower than HSE06's, which may itself be too wide."]}, "run_times": {"this_property": ["r²SCAN relaxation in a fixed cell, 6 runs (14 atoms, 288 k-points): from 8 s (1 step) to 16 s (4 steps) on 16 vCPUs (AMD EPYC), summing to 71 s.", "r²SCAN single point with band energies, 3 runs (14 atoms, 4×4×4 k-mesh, bands at 57 k-points): 13 to 14 s each on 4 vCPUs (AMD EPYC), summing to 41 s.", "Together these used 22 vCPU-minutes."]}}